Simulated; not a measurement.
{"formula": "C40H28N2NiO6", "space_group": "P-1", "property": "effective masses", "method": {"name": "r²SCAN+rVV10 without spin–orbit coupling or phonons, as the bare bands' conductivity masses, averaged over each edge's carriers at 300 K", "program": "The DFT code and BoltzTraP2 26.3.1"}, "notes": ["A carrier's mass is the harmonic mean over directions.", "The distance to the next band is the least at one k-point, among the states within 0.1 eV of the edge.", "A density-of-states mass is that of one band with both spins which would hold as many carriers.", "The moments are held in their order, which a real crystal may have lost at 300 K. Another order, even of nearly the same energy, can halve or double a heavy mass.", "Coordinates of k are in the reciprocal axes of the conventional cell.", "The remaining notes are on the crystal's structure and ground state.", "Without a U, the gap in r²SCAN+rVV10 of a compound with moments on an open d shell can be several times too narrow.", "r²SCAN+rVV10 can choose the wrong magnetic order, or give one to a crystal that really has none."], "caution": "Some of these results are doubtful; see the notes after them.", "structure": {"cell": {"a": 7.965, "b": 9.947, "c": 10.823, "alpha": 113.84, "beta": 96.99, "gamma": 106.4}, "sites": [["N", "2i", 0.2447, 0.061, 0.9384], ["H", "2i", 0.0246, 0.5748, 0.8999], ["H", "2i", 0.0562, 0.1143, 0.7186], ["H", "2i", 0.0869, 0.927, 0.5187], ["H", "2i", 0.1092, 0.3639, 0.926], ["H", "2i", 0.1779, 0.7225, 0.5445], ["H", "2i", 0.2107, 0.8296, 0.8146], ["H", "2i", 0.3043, 0.2971, 0.06], ["H", "2i", 0.2769, 0.8274, 0.1241], ["H", "2i", 0.3399, 0.0453, 0.3991], ["H", "2i", 0.4082, 0.5905, 0.7286], ["H", "2i", 0.3847, 0.6183, 0.9724], ["H", "2i", 0.459, 0.5657, 0.1862], ["H", "2i", 0.508, 0.1635, 0.6497], ["H", "2i", 0.5108, 0.8925, 0.7636], ["Ni", "1a", 0, 0, 0], ["C", "2i", 0.0189, 0.2055, 0.7057], ["C", "2i", 0.0001, 0.5356, 0.1907], ["C", "2i", 0.0487, 0.3466, 0.8227], ["C", "2i", 0.0619, 0.8174, 0.4263], ["C", "2i", 0.0836, 0.5583, 0.3237], ["C", "2i", 0.1164, 0.2899, 0.2382], ["C", "2i", 0.1136, 0.702, 0.4412], ["C", "2i", 0.142, 0.4403, 0.3416], ["C", "2i", 0.1833, 0.1887, 0.2798], ["C", "2i", 0.2829, 0.2511, 0.4227], ["C", "2i", 0.3039, 0.4047, 0.5176], ["C", "2i", 0.3021, 0.9507, 0.8561], ["C", "2i", 0.3567, 0.2121, 0.9953], ["C", "2i", 0.3583, 0.1646, 0.4725], ["C", "2i", 0.3964, 0.4718, 0.6586], ["C", "2i", 0.412, 0.8572, 0.1087], ["C", "2i", 0.4501, 0.2302, 0.6115], ["C", "2i", 0.4704, 0.9865, 0.8292], ["C", "2i", 0.4686, 0.3841, 0.7045], ["C", "2i", 0.4715, 0.7422, 0.0247], ["O", "2i", 0.0339, 0.2321, 0.1065], ["O", "2i", 0.1531, 0.0495, 0.1887], ["O", "2i", 0.2345, 0.4935, 0.4773]], "relaxed_in": "r²SCAN+rVV10", "starting_structure": "a measured one from the Crystallography Open Database"}, "values": {"electron_mass_mₑ": 2.4, "electron_masses_by_direction_mₑ": {"at 9° from b": 1.2, "at 10° from the normal to the bc plane": 3.1, "at 11° from the normal to the ab plane": 14}, "electron_density_of_states_mass_mₑ": 2.6, "effective_density_of_conduction_states_at_300_K_per_cm3": 1.1e+20, "conduction_bottom_at": "zone-boundary point k = (0, 0.5, −0.5)", "distance_to_the_next_conduction_band_of_its_spin_eV": 0.26, "distance_to_the_conduction_bottom_of_the_other_spin_eV": 0.0, "hole_mass_mₑ": 3.2, "hole_masses_by_direction_mₑ": {"at 10° from [111]": 1.4, "at 7° from [1−11]": 5.2, "at 15° from [10−1]": 41}, "hole_density_of_states_mass_mₑ": 2.8, "effective_density_of_valence_states_at_300_K_per_cm3": 1.2e+20, "valence_top_at": "zone-boundary point k = (0.5, −0.5, 0.5)", "distance_to_the_next_valence_band_of_its_spin_eV": 0.28, "distance_to_the_valence_top_of_the_other_spin_eV": 0.15}, "ground_state": {"method": "r²SCAN+rVV10", "program": "dft", "energy_above_hull_meV_per_atom": 211, "magnetic_order": "ferromagnetic", "kind_of_order_is_decided_in_this_method": false}, "notes_on_the_results": {"notes": ["The remaining notes are on the crystal's structure and ground state.", "Its volume ends 7% smaller than in the measured structure from which it began. The calculation leaves out thermal and zero-point expansion.", "The magnetic order is undecided, since the lowest states are too close to rank with confidence. The spins lie 8.0 Å or more apart and hardly couple, so they would be paramagnetic at all but the lowest temperatures."], "on_the_method": {"known_error": "We have no test on magnets or on crystals of molecules or on bands as narrow as its holes', whose masses depend strongly on the functional, and whose real carriers often hop as small polarons."}}, "run_times": {"this_property": ["r²SCAN+rVV10 single point with band energies, 5 runs (77 atoms, 64 k-points, spin-polarised): from 55 s (bands at 42 k-points) to 5.8 min (bands at 320 k-points) on 16 vCPUs, summing to 20 min.", "BoltzTraP2, band interpolation and Boltzmann transport (77 atoms, 9 bands, 563 irreducible k-points): 6 s on 4 vCPUs (AMD EPYC).", "Together these used 5.3 vCPU-hours."]}}